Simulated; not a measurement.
{"formula": "BaSrGa4O8", "space_group": "Imm2", "property": "elastic stiffness", "method": {"name": "r²SCAN, from the stresses under strains of about 1% with the atoms relaxed, at 0 K", "program": "dft", "known_error": "In our tests of r²SCAN on semiconductors and insulators without moments, the bulk modulus was typically 6% from the measured one (167 crystals), and the shear modulus 4%, mostly too high (57)."}, "notes": ["The constants are the independent ones, in Voigt's notation, with x along a and y in the plane of a and b.", "The first three moduli are a polycrystal's, as Hill's means of Reuss's and Voigt's bounds, and they give the sound speeds and the Debye temperature. The hydrostatic bulk modulus is a single crystal's, in the limit of zero pressure. The minimum conductivity is Cahill's estimate of what vibrations alone would carry in the same solid fully disordered, at high temperature, and isn't the crystal's.", "An elastically stable crystal can still have unstable vibrations.", "The remaining notes are on the crystal's structure and ground state.", "The gap in r²SCAN is typically 20 to 30% too narrow, by our tests."], "structure": {"cell": {"a": 8.446, "b": 9.281, "c": 5.239}, "sites": [["Ba", "2a", 0, 0, 0], ["Sr", "2b", 0, 0.5, 0.4354], ["Ga", "8e", 0.2068, 0.3324, 0.9613], ["O", "4c", 0.2026, 0, 0.5822], ["O", "4d", 0, 0.3223, 0.0701], ["O", "8e", 0.2131, 0.3319, 0.6098]], "relaxed_in": "r²SCAN", "starting_structure": "a calculated one, made by putting other elements into a structure from the Materials Project or the Crystallography Open Database and relaxing it with the learned potential PET-OMat"}, "values": {"bulk_modulus_GPa": 86.8, "shear_modulus_GPa": 42.2, "young_modulus_GPa": 109, "poisson_ratio": 0.29, "elastically_stable": true, "elastic_constants_GPa": {"C11": 136, "C12": 53.7, "C13": 48.2, "C22": 171, "C23": 69.7, "C33": 139, "C44": 41.7, "C55": 36.6, "C66": 42.7}, "density_g_per_cm3": 5.11, "hydrostatic_bulk_modulus_GPa": 85.9, "bulk_modulus_bounds_GPa": [85.9, 87.7], "shear_modulus_bounds_GPa": [41.9, 42.5], "universal_anisotropy_index": 0.09, "bulk_over_shear_modulus": 2.06, "young_moduli_along_x_y_z_GPa": [113, 129, 105], "linear_compressibilities_along_x_y_z_per_TPa": [4.82, 2.62, 4.21], "longitudinal_sound_speed_km_per_s": 5.29, "transverse_sound_speed_km_per_s": 2.87, "mean_sound_speed_km_per_s": 3.21, "debye_temperature_K": 390, "minimum_lattice_thermal_conductivity_W_per_m_K": 1.0}, "ground_state": {"method": "r²SCAN", "program": "dft", "energy_above_hull_meV_per_atom": 0, "magnetic_order": "none"}, "run_times": {"this_property": ["r²SCAN relaxation in a fixed cell for the elastic constants, 7 runs (14 atoms, 96 k-points): from 16 s (4 steps) to 38 s (5 steps) on 16 vCPUs, summing to 2.7 min."]}}